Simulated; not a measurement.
{"material": "amorphous Si₅₀B₂₂Zn₁₈Al₁₀ oxide", "nominal_atomic_percent": {"Al": 3.76, "B": 8.27, "O": 62.41, "Si": 18.8, "Zn": 6.77}, "how_its_cells_were_made": "The learned potential PET-MAD-S 1.6 cooled 6 melts of about 100 atoms (starting temperature 4200 to 4500 K) at 120 K/ps, with its pressure corrected to DFT's, to 45% of their starting temperature, and then to 300 K in a few ps. VASP, in r²SCAN+rVV10 without spin, then relaxed each glass's atoms and volume at 0 K. Springs kept the hot anions from pairing. So fast a quench leaves more disorder than a real glass has, and the composition may really crystallise or unmix.", "cell": "Number 1 of 6. One cell's values scatter about the glass's.", "atoms_in_the_cell": {"Al": 4, "B": 8, "O": 63, "Si": 19, "Zn": 7}, "structure": {"method": "A learned potential's quench, last relaxed in r²SCAN+rVV10 by our DFT code.", "cubic_cell_side_angstrom": 11.058, "positions_angstrom": {"Al": [[7.8, 4.99, 10.75], [10.48, 4.58, 9.36], [2.99, 4.86, 2.95], [3.61, 1.68, 2.6]], "B": [[3.53, 6.31, 0.89], [5.09, 9.26, 8.59], [8.76, 6.38, 8.32], [4.64, 1.39, 0.18], [4.48, 10.84, 6.91], [1.78, 7.99, 0.26], [7.71, 4.11, 4.18], [9.98, 3.42, 3.55]], "O": [[4.41, 5.22, 3.84], [8.94, 9.16, 1.25], [8.62, 3.34, 3.48], [2.67, 2.81, 7.9], [4.13, 1.02, 6.63], [6.45, 3.61, 4.37], [5.34, 3.0, 7.9], [6.61, 4.1, 9.9], [10.2, 6.7, 3.36], [3.87, 3.98, 9.84], [0.38, 9.24, 2.74], [4.13, 0.07, 0.26], [6.44, 8.08, 0.01], [3.26, 5.07, 1.26], [0.18, 8.65, 5.49], [3.97, 9.22, 9.37], [1.17, 4.54, 9.38], [7.93, 6.68, 9.45], [9.68, 3.59, 8.21], [2.62, 6.98, 0.06], [10.69, 11.04, 4.52], [0.06, 0.23, 0.07], [5.84, 5.54, 6.06], [10.82, 2.55, 2.85], [5.41, 10.48, 7.93], [8.52, 9.33, 3.87], [6.59, 10.32, 2.39], [9.98, 1.7, 6.41], [9.47, 4.68, 10.75], [8.03, 9.44, 9.48], [0.56, 6.14, 5.69], [2.68, 7.73, 5.29], [6.98, 5.68, 1.01], [8.03, 5.35, 4.68], [8.22, 6.31, 7.11], [1.87, 2.25, 10.41], [3.84, 9.74, 6.39], [2.61, 3.11, 3.2], [2.1, 10.1, 4.44], [8.38, 1.24, 8.51], [6.41, 10.38, 5.03], [10.61, 4.28, 4.38], [0.42, 7.87, 0.14], [5.28, 1.74, 10.1], [6.95, 7.79, 2.5], [10.74, 9.39, 8.9], [5.96, 8.24, 8.51], [4.49, 9.21, 3.82], [7.04, 7.81, 5.42], [1.23, 1.92, 5.01], [1.56, 5.7, 3.33], [4.61, 7.02, 1.38], [2.12, 10.96, 9.49], [10.09, 6.2, 8.56], [1.91, 0.98, 2.5], [4.45, 2.2, 1.21], [11.0, 1.44, 8.81], [2.31, 9.31, 0.44], [8.39, 9.79, 6.56], [0.76, 10.94, 6.8], [4.65, 0.75, 3.58], [4.12, 3.46, 5.7], [1.5, 7.83, 7.66]], "Si": [[7.27, 6.26, 5.8], [4.04, 2.6, 7.04], [1.24, 2.2, 3.41], [0.91, 1.02, 9.99], [7.62, 9.3, 5.23], [1.27, 7.5, 6.08], [7.13, 8.12, 9.65], [2.38, 3.48, 9.4], [6.21, 7.05, 1.28], [9.67, 2.02, 8.0], [0.52, 9.71, 4.26], [5.33, 3.28, 9.5], [0.17, 5.76, 4.12], [0.17, 0.94, 5.75], [3.22, 10.17, 10.45], [3.32, 9.18, 4.93], [5.19, 4.47, 4.99], [5.53, 10.49, 3.64], [7.79, 9.18, 2.41]], "Zn": [[0.21, 7.54, 9.22], [1.56, 9.75, 8.04], [10.35, 7.8, 1.89], [0.98, 10.61, 1.59], [7.49, 10.77, 8.06], [9.68, 9.9, 10.53], [10.17, 9.71, 7.11]]}}, "density": {"method": "The volume that VASP's r²SCAN+rVV10 gave after the learned potential's quench.", "known_error": "It was 4% from the measured density (root mean square) in 45 oxide glasses and dense films.", "g_per_cm3": 2.69}, "thermal_conductivity": {"method": "Calculated by the harmonic theory of Allen and Feldman, in r²SCAN+rVV10 without spin, by our plane-wave PAW DFT code. That relaxed the cell's atoms again at its volume, to 0.003 eV/Å, and found its force constants by perturbation theory, at 500 eV and Γ. They were interpolated to 4×4×4 wavevectors, with the long-ranged forces of the Born charges. A mode's diffusivity sums its couplings to the others by the heat flux, and we gave that sum's delta function a Gaussian's standard deviation of 1.5 meV, which is four spacings of the lower half of the modes. The modes have Bose–Einstein statistics, and the structure is frozen at every temperature. Anharmonicity, the long free paths of sound waves, any electrons' heat and a film's interfaces are left out.", "known_error": "It usually reads low, and it failed its check on films. For about 55 bulk oxide glasses at room temperature, it gave a median 0.8 of the measured value, and 0.65 to 1.1 for eight in ten. About a quarter of those were measured as diffusivities, which we multiplied by our own heat capacities. For 19 oxide and nitride films the median was 0.8 too, but that range was 0.5 to 1.6, and it predicted the changes between one laboratory's films no better than assuming none. In–Zn and In–Ga–Zn oxides read 0.45 to 0.75, and no oxide of Hf or Zr could be checked. Other temperatures are nearly unchecked, and the cold values can be much lower still, as Si₃N₄'s was at 100 K.", "at_300_k_w_per_m_k": 0.658, "along_x_y_and_z_at_300_k_w_per_m_k": [0.767, 0.646, 0.56], "by_temperature_w_per_m_k": {"100 K": 0.348, "150 K": 0.463, "200 K": 0.546, "250 K": 0.609, "300 K": 0.658, "400 K": 0.727, "500 K": 0.772, "600 K": 0.802}}, "dielectric_response": {"method": "Perturbation theory in r²SCAN+rVV10 by our DFT code, on a shifted 2×2×2 mesh, with the ions' part from the harmonic modes at Γ. One soft mode can dominate that part in a cell.", "known_error": "These weren't themselves checked against measurements. In 356 oxide cells both constants were a median 2% above those of a method in VASP, whose static constant erred by about 25% against measured oxides. That one was 1.6 to 1.8 times too high for five of nine films with much La or Zr, and only 0.4 to 0.6 of the four highest measured constants, those of Nb₂O₅, SrTa₂O₆, LaLuO₃ and a bismuth borate.", "electronic_dielectric_constant": 2.4, "static_dielectric_constant": 5.39, "mean_born_charges_e": {"Al": 2.68, "B": 2.24, "O": -1.62, "Si": 3.14, "Zn": 1.99}}, "run_times": ["r²SCAN+rVV10 relaxation, perturbation theory with a field and Allen–Feldman sums in our DFT code (101 atoms): 451 s on 16 vCPUs (AMD EPYC)."]}